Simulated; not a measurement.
{"formula": "Ca6GaN5", "space_group": "P6_3/mcm", "property": "point defect", "of": {"defect": "Ga on N's site", "site": ["N", "6g", 0.7036, 0, 0.25]}, "method": {"name": "DD-RSH-CAM supercell at one k-point, with the atoms held where r²SCAN left them after a search in PBEsol, and corrected for its size", "program": "VASP 6.6.1, with our DFT code for the band gap and the permittivities, and pydefect 0.10.1 for the correction"}, "caution": "Some of these results are doubtful; see the notes after them.", "values": {"stable_charges": null, "transition_levels": null}, "structure": {"cell": {"a": 6.287, "c": 12.131}, "sites": [["Ca", "12k", 0.4099, 0, 0.1228], ["Ga", "2a", 0, 0, 0.25], ["N", "4d", "1/3", "2/3", 0], ["N", "6g", 0.7036, 0, 0.25]], "relaxed_in": "r²SCAN", "starting_structure": "a calculated one from the Materials Project"}, "ground_state": {"method": "r²SCAN", "program": "our DFT code", "energy_above_hull_meV_per_atom": 0, "magnetic_order": "none"}, "notes_on_the_results": {"notes": ["Charges from +4 to −2 were calculated, in a supercell of 72 atoms whose images lie 10.9 Å apart. There, at one mean-value k-point, away from Γ, VASP relaxed 27 defect structures with PBEsol, and then, with r²SCAN, the best at each charge that the defect held. A relaxation stops, often at its first step in the second functional, once it is predicted to gain under 4 meV more in the first or 8 meV in the second, and that gain is counted. One that runs out of steps may have up to 50 meV left. The size correction (after Kumagai and Oba) uses a static permittivity of 13.4 to 14.7 by axis. Of two sites it is on the one that is lowest at a charge of −2, by 0.80 eV in PBEsol. Its other charges were started only there, and on another site its levels may differ.", "VASP then ran DD-RSH-CAM on eight of the defect's structures and on the perfect cell, with the atoms held. Those are the states that were stable in r²SCAN or might become so, and the hybrid hasn't tested any other charge. The valence-band top is the perfect cell's highest level, moved by r²SCAN's step from its k-point to the true top, and the gap of 2.1 eV is DD-RSH-CAM's by our DFT code. DD-RSH-CAM's share of exact exchange falls from 100% at short range to 20% at long range, which is the inverse of the crystal's electronic permittivity, and is half way between at 0.4 Å.", "Its levels in DD-RSH-CAM aren't settled, since at a charge of +1 a carrier has a wide orbital, which in so small a cell gains up to 0.3 eV too much by exchange with itself.", "Counting from the valence-band top, the study from r²SCAN's energies, in HSE06's gap of 1.6 eV, has (+4/+3) at 0.43 eV; (+3/+2) at 0.75 eV; (+2/+1) not settled; (+1/0) not settled. That puts (+4/+3) 1.20 eV and (+3/+2) 0.88 eV below HSE06's conduction-band bottom. Not all of that study's levels are settled.", "These further numbers aren't settled. By DD-RSH-CAM's own states, at +4, +3, +2, +1, 0, −1 and −2, (+4/+3) lies 0.73 eV above the valence-band top, (+3/+2) lies 0.94 eV below the conduction-band bottom and (+2/+1) lies 0.28 eV below the conduction-band bottom. The energy of so spread an electron depends on the cell. At its one k-point, the perfect crystal's lowest empty level lies 0.52 eV above the conduction-band bottom, and the electron gains up to 0.32 eV by exchange with itself.", "The remaining notes are on the crystal's structure and ground state.", "At its size, the gap in r²SCAN is typically 20 to 40% too narrow, by our tests, and can be under half the real one."], "on_the_method": {"known_error": "This sort of defect wasn't checked systematically, but donors' levels deeper than 0.1 eV were 0.4 eV from measured ones on average, and anion vacancies' 0.2 eV."}}, "run_times": {"this_property": ["Our DFT code, r²SCAN DFPT permittivity and Born charges with their ground state (24 atoms, 75 k-points, further k-points of its own for the field's response): 40 s on 16 vCPUs (AMD EPYC).", "Our DFT code, RPA@r²SCAN dielectric matrix at one q-point with its ground state (24 atoms, 4 k-points, 1,732 empty bands, 150 eV screening cutoff): 57 s on 16 vCPUs (AMD EPYC).", "Our DFT code, DD-RSH-CAM single point (24 atoms, 75 k-points): 1.9 min on 16 vCPUs (AMD EPYC).", "Our DFT code, DD-RSH-CAM's screened stand-in single point with band energies (24 atoms, 75 k-points, bands at 1 k-point): 2.5 min on 16 vCPUs (AMD EPYC).", "Our DFT code, r²SCAN single point (24 atoms, 32 k-points): 11 s on 4 vCPUs (AMD EPYC).", "Our DFT code, HSE06 single point with band energies (24 atoms, 75 k-points, bands at 1 k-point): 2.5 min on 16 vCPUs (AMD EPYC).", "Our DFT code, r²SCAN single point with band energies (24 atoms, 75 k-points, bands at 4 k-points): 15 s on 4 vCPUs (AMD EPYC).", "Our DFT code, r²SCAN DFPT Γ-point phonons, permittivity and Born charges with their ground state (24 atoms, 75 k-points, further k-points of its own for the field's response): 82 s on 16 vCPUs (AMD EPYC).", "pydefect, finite-size charge corrections, 37 runs: 2 to 3 s each on 4 vCPUs, summing to 92 s.", "Its runs, timed or not, include those on the perfect crystal, and the semilocal search for the defect's structures."]}}